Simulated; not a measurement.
{"formula": "ZnSnAsP", "space_group": "R3m", "property": "band gap under pressure", "method": {"name": "r²SCAN, from cells of slightly less and more volume with the shape and atoms relaxed, at 0 K", "program": "dft", "known_error": "In our tests of r²SCAN on nine mostly stiff crystals without moments, the gap's dE/d ln V was on average 1.0 eV from the measured one and its dE/dP 7 meV per GPa, though a soft crystal's error per GPa can be many times that."}, "notes": ["The slopes leave out spin–orbit coupling, which can change them."], "caution": "The crystal's structure or ground state is in some doubt; see the notes after the results.", "values": {"gap_slope_with_pressure_meV_per_GPa": 49.1, "gap_slope_with_log_volume_eV": -3.03, "least_direct_gap_slope_with_log_volume_eV": -3.03, "hydrostatic_bulk_modulus_GPa": 61.8}, "structure": {"cell": {"a": 4.062, "c": 20.121}, "sites": [["Zn", "3a", 0, 0, 0], ["Sn", "3a", 0, 0, 0.4767], ["As", "3a", 0, 0, 0.8699], ["P", "3a", 0, 0, 0.3538]], "relaxed_in": "r²SCAN", "starting_structure": "a calculated one from the Alexandria database"}, "ground_state": {"method": "r²SCAN", "program": "dft", "energy_above_hull_meV_per_atom": 39, "band_gap_eV": 0.24, "band_gap_with_spin_orbit_eV": 0.21, "magnetic_order": "none"}, "notes_on_the_results": {"notes": ["With 1% less and more volume (steps of 0.01 in ln V), and the shape and atoms relaxed, the pressure changes by +0.63 and −0.60 GPa, which is a bulk modulus of 61.8 GPa. Each 1% of volume changes a by 0.30% and c by 0.40%.", "The r²SCAN gap changes by +32 meV when squeezed and by −29 meV when stretched, so dE/d ln V is −3.03 eV and dE/dP is 49.1 meV per GPa.", "The gap stays direct, so the least direct gap has nearly the same slope.", "The remaining notes are on the crystal's structure and ground state.", "In r²SCAN, a gap as narrow as this crystal's is often half the real one, or less."]}, "run_times": {"this_property": ["r²SCAN relaxation in a fixed cell, 5 runs (4 atoms, 500 k-points): from 12 s (1 step) to 23 s (5 steps) on 4 vCPUs (AMD EPYC), summing to 87 s.", "r²SCAN single point with band energies, 3 runs (4 atoms, 256 k-points, bands at 150 k-points): 15 to 17 s each on 4 vCPUs (AMD EPYC), summing to 48 s.", "Together these used 9.0 vCPU-minutes."]}}